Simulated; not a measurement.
{"formula": "ScTc2O8Cl", "space_group": "P-3m1", "property": "band gap", "method": {"name": "HSE06, without phonons or spin–orbit coupling, but for the values that name the coupling", "program": "dft", "known_error": "In our tests on 25 oxides of early transition metals to which it gave 2 to 4 eV, HSE06 missed the measured gap, mostly an edge of absorption, by 0.4 eV on average, and was usually too wide."}, "structure": {"cell": {"a": 6.462, "c": 5.312}, "sites": [["Sc", "1a", 0, 0, 0], ["Tc", "2d", "1/3", "2/3", 0.2421], ["O", "2d", "1/3", "2/3", 0.5598], ["O", "6i", 0.1884, 0.8116, 0.1361], ["Cl", "1b", 0, 0, 0.5]], "relaxed_in": "r²SCAN", "starting_structure": "a calculated one from the Alexandria database"}, "values": {"band_gap_eV": 2.85, "gap_type": "indirect", "valence_top_at": "L", "conduction_bottom_at": "Γ", "least_direct_gap_eV": 3.18, "least_direct_gap_at": "Γ", "band_gap_with_spin_orbit_eV": 2.81}, "ground_state": {"method": "r²SCAN", "program": "dft", "energy_above_hull_meV_per_atom": 9, "band_gap_eV": 2.03, "magnetic_order": "none"}, "notes_on_the_results": {"notes": ["The gap with spin–orbit coupling is HSE06's, less the 0.04 eV that the coupling takes from the gap in r²SCAN on this structure."]}, "run_times": {"this_property": ["HSE06 single point with band energies (12 atoms, 60 k-points, bands at 3 k-points): 12 s on 16 vCPUs (AMD EPYC).", "r²SCAN+SOC single point with band energies (12 atoms, 60 k-points, with a search for the band edges over many further k-points): 9 s on 16 vCPUs (Intel Xeon).", "Together these used 5.6 vCPU-minutes.", "Of these, the runs added for a study of the band edges with spin–orbit coupling (methods run: r²SCAN+SOC) used 2.4 vCPU-minutes.", "A calculation may also rest on runs that weren't added for it."]}}